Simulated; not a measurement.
{"film": "amorphous In–Ga–Zn oxide (In:Ga:Zn = 4:1:1)", "defect": "two H in an oxygen vacancy", "method": "Plane-wave PAW DFT in VASP 6.6.1, with the potentials In_d, Ga_d_GW, Zn, O and H, at 450 eV, in a periodic amorphous cell of about 72 metal atoms, made self-consistent at the one k-point (¼, ¼, ¼). Each run begins with a rough one in PBEsol, which in a charged cell gives a BRMIX warning, as it starts from neutral atoms. Every run is a single point at a structure that r²SCAN relaxed in our DFT code, in a cell that a learned potential had quenched. A defect's structure is a minimum from a search about one site. It needn't be the lowest there, nor its charge the stable one. The cell has one defect for about 100 O, and a uniform background cancels any charge. Its O are matched to the perfect film's by the least movement, which also names any vacant site, and a distance from the defect is from the nearest of that site and its H. r²SCAN and LAK are meta-GGAs, and HSE06 is a screened hybrid. A quadrupole coupling, as NMR sees it, is C_Q = eQV_zz/h, where V_zz is the largest principal value in size of the electric field gradient at the nucleus, with the atoms at rest and no spin. η is that tensor's asymmetry, from 0 to 1, and near 1 the sign of C_Q means little. Q is 2.85783 for ²H, −25.58 for ¹⁷O, 772 for ¹¹⁵In, 107 for ⁷¹Ga and 122 for ⁶⁷Zn, in mb (Pyykkö, Mol. Phys. 116, 1328, 2018), the last good to 8%. The cores are frozen, so their polarisation is left out. The atoms described are any H, any hydroxyl's O, the nearest metal to any H on metal and, where electrons are trapped, the nearby metal or pair of metals whose spheres gain most s electrons in r²SCAN. Beside an H, those must also match the metals that hold the electrons in our DFT code. If that leaves no O or no metal, the most changed one is added, which is that within 4 Å whose 1s level the defect moves most, up or down. In, Ga and Zn count as bonded to O within 2.65, 2.35 and 2.5 Å, and to H within 2.45, 2.2 and 2.25, and H to O within 1.3.", "film's_making": "The film is modelled by 7 cubic, periodic and stoichiometric cells of 174 atoms, with no surface and no hydrogen of their own. A learned potential cooled each from a melt, at 10 K/ps from 1,900 to 700 K, at no pressure. 1 more of this film's cells was dropped for beginning to crystallise. r²SCAN relaxed the cells to zero pressure, though a cube keeps a shear stress of about 1 GPa, and aged them: it put a vacancy (neutral, and +2) or a proton at each O, or a hydride beside each metal atom, relaxed, undid that and relaxed again, and kept any form that was over 0.04 eV lower with no O–O or metal–metal bond. A wider search can still find lower ones. A sputtered or ALD film isn't made so, and its structure may differ.", "known_errors": "Against PySCF's r²SCAN with all electrons in 11 small molecules, the gradients at In, Ga and Zn were on average 10 to 12% too small with the usual potentials, and 2 to 4% with semicore ones, which free the next s and p shells. With either they were about 4% too small at O, and 3% too large at H. In four cells of amorphous InGaZnO₄, semicore potentials raised In's by 10%, Ga's by 9% and Zn's by 4%. No value here is corrected for that. In five defects' cells with the usual potentials, a cutoff of 600 eV or four k-points moved an element's in r²SCAN by under 1% on average. No larger cell was tried, and no second code has repeated a film.", "lab_check": "Against seven measured couplings of Zn, Ga and O in crystalline oxides and hydroxides, r²SCAN's median miss was 20%, which misses our bar of 15%, LAK's 20% and HSE06's 18%. r²SCAN's were 20 to 26% too small at three Ga, 43% at the one Zn, and up to 17% too large at three O. With semicore potentials, which we tried afterwards, its median miss was 18%. We found none at In or H, or in a film.", "series": "Quadrupole couplings: pairs of H in oxygen vacancies in amorphous In–Ga–Zn oxide (In:Ga:Zn = 4:1:1)", "cell": {"name": "cell 3, site 166", "atoms_with_no_defect": "In48 Ga12 Zn12 O102", "side_Å": 13.18, "film's_density_g/cm³": 6.37}, "charge": "0", "hydrogen_is": "two H on metals", "metals_about_the_vacant_site_in_the_perfect_film": "In2GaZn", "atoms_within_4_Å_of_the_defect_or_described_below,_by_their_numbers_in_this_cell,_xyz_in_Å": "the vacant site: 1.00 -0.88 -1.72; H 173: 0.00 0.00 0.00; H 174: 1.01 -0.86 -2.12; Ga 54: 0.62 0.50 -3.11; Zn 69: -1.06 -1.27 -0.56; In 27: 0.49 1.40 1.19; In 20: 0.47 -2.54 -3.31; O 118: 2.23 1.24 -2.37; In 6: 3.10 0.12 -0.85; O 91: 0.28 -0.75 -4.62; O 108: -0.48 -2.33 1.09; O 81: -1.38 -1.88 -2.47; O 170: -1.03 0.91 -2.29; O 154: -1.71 1.83 1.07; O 92: 2.41 -2.29 -4.07; O 78: 2.68 -1.65 0.41; O 102: 0.70 0.05 2.76; O 86: 0.59 -3.74 -1.63; O 130: -2.87 -0.50 -0.55; In 43: -1.29 2.47 -1.00; Ga 51: -0.54 -1.31 2.63; O 112: 2.63 1.09 0.92; O 77: 0.58 3.01 -0.13; O 139: 4.05 -1.44 -1.95; In 8: 1.22 -3.33 0.39; O 169: 0.51 1.81 -4.49; Zn 71: 2.84 -0.61 2.14; In 15: -3.34 0.39 1.34; O 122: -2.36 -0.98 2.66; In 3: 2.20 -0.88 -5.75; Ga 50: 4.09 -2.72 -3.45; In 42: -2.75 -0.24 -2.82", "nuclei": [{"nucleus": "²H of atom 173", "is": "an H on metal", "neighbours_(and_how_many_O_each_metal_has)": "Zn at 1.75 Å (3 O), In at 1.90 Å (5 O); nearest O at 2.61 and 2.67 Å", "C_Q_MHz": {"r²SCAN": 0.065, "LAK": 0.067, "HSE06": 0.068}, "η": {"r²SCAN": 0.07, "LAK": 0.07, "HSE06": 0.07}}, {"nucleus": "²H of atom 174", "is": "an H on metal", "neighbours_(and_how_many_O_each_metal_has)": "Ga at 1.72 Å (4 O), In at 2.13 Å (5 O); nearest O at 2.44 and 2.61 Å", "C_Q_MHz": {"r²SCAN": 0.035, "LAK": 0.036, "HSE06": 0.036}, "η": {"r²SCAN": 0.77, "LAK": 0.77, "HSE06": 0.75}}, {"nucleus": "¹⁷O of atom 102", "is": "the most changed O within 4 Å", "neighbours_(and_how_many_O_each_metal_has)": "Ga at 1.84 Å (4 O), In at 2.08 Å (5 O), In at 2.14 Å (5 O), Zn at 2.32 Å (5 O)", "from_the_defect_Å": 2.85, "in_the_perfect_film": "Ga at 1.84 Å (4 O), In at 2.05 Å (5 O), In at 2.06 Å (6 O)", "moved_from_there_Å": 0.85, "in_the_perfect_film_in_r²SCAN": {"C_Q_MHz": 4.1, "η": 0.82}, "C_Q_MHz": {"r²SCAN": -3.53, "LAK": -3.34, "HSE06": -3.68}, "η": {"r²SCAN": 0.56, "LAK": 0.49, "HSE06": 0.6}}, {"nucleus": "⁶⁷Zn of atom 69", "is": "the nearest metal to an H on metal", "neighbours": "O at 1.96, 2.04 and 2.04 Å; H at 1.75 Å; nearest metal In at 3.01 Å", "from_the_defect_Å": 1.75, "in_the_perfect_film": "O at 2.00, 2.01, 2.07, 2.11 and 2.16 Å; nearest metal In at 2.81 Å", "moved_from_there_Å": 0.54, "in_the_perfect_film_in_r²SCAN": {"C_Q_MHz": 26.3, "η": 0.41}, "C_Q_MHz": {"r²SCAN": -16.4, "LAK": -16.6, "HSE06": -16.9}, "η": {"r²SCAN": 0.71, "LAK": 0.7, "HSE06": 0.7}}, {"nucleus": "⁷¹Ga of atom 54", "is": "the nearest metal to an H on metal", "neighbours": "O at 1.88, 1.91, 1.92 and 1.99 Å; H at 1.72 Å; nearest metal In at 3.05 Å", "from_the_defect_Å": 1.72, "in_the_perfect_film": "O at 1.90, 1.91, 1.93, 1.96 and 2.00 Å; nearest metal Zn at 3.00 Å", "moved_from_there_Å": 0.12, "in_the_perfect_film_in_r²SCAN": {"C_Q_MHz": 11.2, "η": 0.68}, "C_Q_MHz": {"r²SCAN": -11.4, "LAK": -11.5, "HSE06": -11.4}, "η": {"r²SCAN": 0.73, "LAK": 0.73, "HSE06": 0.75}}], "other_atoms_within_4_Å": {"columns": "the atom (and its neighbours), its distance from the defect in Å, C_Q in MHz in the perfect film in r²SCAN, the same here in r²SCAN, LAK and HSE06, and η here in r²SCAN", "rows": ["In 27 (5 O and 1 H, was 6 O) 1.90 317 173 173 184 0.87", "In 20 (5 O and 1 H, was 6 O) 2.13 270 238 237 249 0.63", "O 118 (In2Ga) 2.44 4.90 5.85 5.39 6.14 0.21", "In 6 (5 O, was 6 O) 2.49 204 257 255 267 0.47", "O 91 (In3Ga) 2.61 -1.65 -1.32 -1.36 -1.33 0.79", "O 108 (In2GaZn) 2.61 3.46 -2.93 -2.80 -2.99 0.90", "O 81 (In2Zn2) 2.63 2.86 3.02 2.87 3.12 0.58", "O 170 (In2Ga, was In2GaZn) 2.67 3.04 5.62 5.33 5.83 0.46", "O 154 (In3Ga) 2.73 -1.92 -1.84 -1.76 -1.94 0.44", "O 92 (In2Ga, was In3Ga) 2.80 3.50 4.83 4.62 4.97 0.33", "O 78 (In3Zn) 2.82 2.06 2.22 2.02 2.35 0.67", "O 86 (In2Ga) 2.89 4.38 4.94 4.57 5.18 0.32", "O 130 (In3Zn) 2.96 2.78 1.74 1.57 1.90 0.11", "In 43 (5 O) 2.96 -157 65 64 68 0.46", "Ga 51 (4 O) 2.99 18.8 14.4 14.4 14.9 0.71", "O 112 (In3Zn) 2.99 1.05 -2.05 -1.91 -2.21 0.49", "O 77 (In4, was In3) 3.07 5.40 5.36 4.93 5.64 0.48", "O 139 (In3Ga) 3.10 3.11 3.38 3.19 3.47 0.52", "In 8 (5 O) 3.24 292 304 300 319 0.84", "O 169 (In2Ga2) 3.60 2.58 2.25 2.09 2.34 0.67", "Zn 71 (5 O) 3.61 32.1 31.5 32.4 31.8 0.41", "In 15 (6 O) 3.62 -66 63 63 66 0.85", "O 122 (In3Ga) 3.68 3.60 3.99 3.74 4.21 0.39", "In 3 (6 O) 3.82 163 145 143 155 0.44", "Ga 50 (5 O) 3.84 14.5 -16.5 -16.7 -17.0 0.50", "In 42 (6 O) 3.88 176 136 134 143 0.69"]}, "run_times": ["r²SCAN ground state, with core levels and field gradients, in VASP, 2 runs (174 to 175 atoms): 561 to 566 s each on 16 vCPUs (AMD EPYC, Intel Xeon).", "LAK ground state, with core levels and field gradients, in VASP (175 atoms): 853 s on 16 vCPUs (AMD EPYC).", "HSE06 ground state, with core levels and field gradients, in VASP (175 atoms): 2,870 s on 16 vCPUs (Intel Xeon)."]}